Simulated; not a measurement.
{"material": "Pn-3m SiC₂N₄(111), distorted by relaxation, on P4/mmm TiAl(101)", "what": "A dielectric film's permittivity, and the inverse capacitance of its ideal interface, calculated in r²SCAN+rVV10", "check_against_measurements": "The interface capacitance from this method failed its check against measurements, so it is only an ideal, abrupt interface's and shouldn't be taken for a real device's. On six measured capacitors it did worse than guessing, being about 60 m²/F too low for two of amorphous Al₂O₃, for which sapphire stood in, and from 7 too low to 9 too high for the others. The permittivities were far better than guessing, but also missed the bars that were set beforehand: the static one through a few crystals with soft modes, and the electronic one narrowly.", "cell": {"method": "Both lattices are from r²SCAN+rVV10 in VASP, and the electrode is strained to fit the film. This is the pair's smallest fit, whose faces needn't be those that would grow. The learned potential PET-MAD, with D3's dispersion, relaxed 32 placings and chose the endings and how the two lie. r²SCAN+rVV10 in our DFT code then relaxed the stack to 0.01 eV/Å, within any symmetry that it nearly had, and with the electrode's last 3 Å held where that potential left it. The DFT runs have no spin. It wasn't searched for unstable modes, and nothing tests whether the two would react.", "film": {"bulk_lattice_lengths_A": [6.639, 6.639, 6.639], "atoms": 84, "thickness_between_outer_atoms_A": 17.9, "plane_at_the_interface_before_relaxing": "1 Si and 1 N"}, "electrode": {"bulk_lattice_lengths_A": [2.806, 2.806, 4.061], "atoms": 60, "thickness_between_outer_atoms_A": 9.9, "plane_at_the_interface_before_relaxing": "6 Ti and 6 Al", "strain_in_the_plane": "−3.4% and −4.9%"}, "shortest_distance_across": "2.08 Å, from the electrode's Ti to the film's N"}, "warnings": ["Some of these results are doubtful; see the notes after them."], "definitions": "The permittivity is along the film's normal. For a film of thickness t, 1/C per area is t/(ε ε₀) plus this one interface's inverse capacitance, and a capacitor's other interface adds its own. t counts from where the film would begin if all its atoms had the density of its middle, and each Å by which that plane is moved into the film adds 11.29/ε m²/F. A negative value only means that the film acts thinner than t. The added oxide thickness is the same quantity in Å of SiO₂. The electrode's imperfect screening is included. A small part of that, the Fermi level's rise within its bands, was worked out from its levels outside the program. Here t counts from 0.76 Å above the electrode's highest atom. Our DFT code's own output counts t from the input's dielectric_boundary, midway between the two sides, and lacks that small part, so it prints another value.", "with_relaxed_ions": {"method": "r²SCAN+rVV10, on 3×3 k-points with 0.15 eV of Gaussian smearing. A charged sheet over the film draws in 3×10¹² electrons per cm², and the values come from a straight line through the potential's change in the film. The ions relax in its field, at 0 K, with the film free along its normal and in shear but clamped in its plane. Constant forces cancel those that the first relaxation left.", "program": "Our DFT code (PAW, 500 eV)", "known_error": "The permittivity was a median of 4% from measurements at room temperature, on 39 crystals, but four of the five measured above 30 came out 18 to 110% too high. The inverse capacitance failed its check, and in trials on about 40 stacks a thicker film, a tighter relaxation or an electrode's finer k-mesh moved it by up to 0.8 m²/F, but for one that then fell into another structure.", "warnings": ["Some of these results are doubtful; see the notes after them."], "why_null": "The film is too thin or uneven for one permittivity, which varies by 4% in its middle. The bulk crystal is unstable at 0 K in this functional, so the static permittivity depends on how the film has distorted. The inverse capacitance's own estimated error is 1.1 m²/F.", "errors_from_the_lines_bend_and_any_leak_alone": {"permittivity": 0.2, "inverse_capacitance_m2_per_F": 1.0}, "static_permittivity": null, "inverse_interface_capacitance_m2_per_F": null, "added_oxide_thickness_A": null, "notes_on_the_results": {"warnings": ["The gate stack's results may be inaccurate because the permittivity varies by 4.3% near the middle of the film. Use a thicker film of one material."]}}, "with_frozen_ions": {"method": "r²SCAN+rVV10, on 3×3 k-points with 0.15 eV of Gaussian smearing. A charged sheet over the film draws in 3×10¹² electrons per cm², and the values come from a straight line through the potential's change in the film. The ions are frozen.", "program": "Our DFT code (PAW, 500 eV)", "known_error": "The permittivity was 5% too high on average, against 36 measured crystals. This inverse capacitance wasn't compared with measurements. A k-mesh twice as fine moved it by up to 0.3 m²/F on ten electrodes. VASP repeated it within 0.5 on five of the six stacks that had a value in both codes.", "warnings": ["Some of these results are doubtful; see the notes after them."], "errors_from_the_lines_bend_and_any_leak_alone": {"permittivity": 0.04, "inverse_capacitance_m2_per_F": 0.7}, "electronic_permittivity": 2.44, "inverse_interface_capacitance_m2_per_F": -4.0, "added_oxide_thickness_A": -1.4, "notes_on_the_results": {"warnings": ["The gate stack's results may be inaccurate because the permittivity varies by 1.6% near the middle of the film. Use a thicker film of one material."]}}, "bulk_crystal": {"method": "The dielectric response of the film's bulk crystal in r²SCAN+rVV10, along the film's normal, at 0 K and in a fixed cell", "program": "our DFT code", "known_error": "Against measurements, the electronic value was 5% too high on average (41 crystals). The static one was a median of 5% off (43), but up to 60% too high where a mode is soft, and over three times too high in rutile.", "why_null": "The crystal has an unstable mode at 0 K, and so no static permittivity.", "pressure_at_this_lattice_GPa": -0.1, "static_permittivity": null, "electronic_permittivity": 2.49}, "structure": {"about": "As relaxed above. The first 84 atoms are the film's.", "cell_in_the_plane_A": [[9.39, 0.0], [-4.695, 8.132]], "symbols": "N Si N N N C C C C N N N Si N N Si N N N C C C C N N N Si N N Si N N N C C C C N N N Si N N Si N N N C C C C N N N Si N N Si N N N C C C C N N N Si N N Si N N N C C C C N N N Si N Ti Al Ti Al Ti Al Ti Al Ti Al Ti Al Ti Al Ti Al Ti Al Ti Al Ti Al Ti Al Ti Al Ti Al Ti Al Ti Al Ti Al Ti Al Ti Al Ti Al Ti Al Ti Al Ti Al Ti Al Ti Al Ti Al Ti Al Ti Al Ti Al Ti Al", "positions_A": "-2.37 4.52 34.29; 4.48 1.76 33.77; 5.97 1.43 34.41; 3.37 0.62 34.27; 3.95 3.32 33.85; -1.33 4.81 33.82; 6.97 0.76 34.51; 2.29 0.11 34.44; 4.08 4.49 34.17; 7.98 0.13 34.68; 1.25 -0.44 34.66; 4.06 5.64 34.48; 4.45 7.22 34.05; -0.18 5.10 33.29; -4.90 7.36 32.35; -0.17 5.44 31.69; 1.18 4.87 30.82; -1.60 5.03 30.84; -0.03 7.20 31.43; -0.79 -0.73 31.30; 2.10 4.09 30.75; -2.65 4.46 31.00; 4.64 0.22 31.64; 3.00 3.30 30.59; 5.65 3.94 31.08; 4.61 1.46 31.96; 4.57 2.73 30.70; -1.38 -0.65 30.24; 5.00 1.85 29.33; -1.44 -0.74 28.56; -5.10 6.18 27.98; 1.69 7.03 28.06; -0.99 0.75 27.90; 5.08 1.89 28.12; -4.03 5.63 27.93; 0.66 6.41 28.02; -1.02 1.95 27.98; -3.02 4.98 27.86; -0.42 5.87 27.97; -0.98 3.15 28.07; -1.43 4.64 27.41; 5.24 1.90 26.93; -1.32 4.54 25.72; 4.72 1.43 25.39; 5.83 0.35 24.71; 3.21 0.70 25.52; 4.60 2.80 24.40; -1.06 5.22 24.76; 6.86 -0.26 24.77; 2.20 0.08 25.35; 4.78 3.99 24.42; 7.85 -0.94 24.80; 1.16 -0.54 25.28; 4.98 5.18 24.37; 0.03 -1.30 24.29; -0.80 5.89 23.80; 0.24 -0.78 22.70; -0.70 6.23 22.15; 0.86 5.92 21.59; -1.82 5.26 21.34; -1.06 7.86 21.93; 0.33 -0.68 21.51; 1.85 5.25 21.47; -2.84 4.62 21.33; 3.65 0.86 21.51; 2.89 4.65 21.39; 5.56 3.93 21.32; 3.58 1.99 21.11; 4.01 3.57 20.74; -4.25 7.53 20.31; 4.03 3.74 19.05; 0.33 0.16 18.81; 1.92 0.06 18.04; 3.97 7.48 17.77; -0.04 1.80 18.99; 4.48 3.49 17.97; -1.80 7.45 18.31; 2.89 6.83 17.41; 0.09 3.00 18.89; -0.86 6.76 18.57; 1.84 6.27 17.91; 0.17 4.21 18.86; 0.23 5.57 17.78; 4.88 3.29 16.82; 1.00 1.90 6.16; -1.34 3.24 6.00; -0.56 4.59 8.47; -0.55 1.89 8.45; 0.23 3.23 10.81; 0.23 0.52 10.82; 1.04 1.87 13.20; -1.31 3.20 13.15; -0.53 4.62 15.37; -0.58 1.94 15.50; -1.34 5.97 6.16; -3.68 7.31 6.00; 1.79 0.53 8.47; -2.90 5.95 8.45; -2.12 7.30 10.82; -2.11 4.58 10.77; -1.32 5.89 13.05; -3.67 7.28 13.25; 1.81 0.55 15.89; -2.88 5.94 15.44; 8.04 0.55 6.16; 5.71 1.89 6.00; 6.49 3.24 8.47; 6.49 0.53 8.45; 7.27 1.88 10.80; 2.58 7.30 10.81; 8.06 0.53 13.13; 5.71 1.84 13.14; 6.48 3.22 15.45; 6.45 0.57 15.39; 5.70 4.61 6.16; 3.36 5.95 6.00; 4.14 7.30 8.47; 4.14 4.60 8.45; 4.94 5.94 10.80; 4.92 3.23 10.78; 5.73 4.55 13.10; 3.38 5.95 13.19; 4.13 7.36 15.70; 4.13 4.64 15.41; 1.00 7.32 6.16; 3.36 0.53 6.00; 4.14 1.88 8.47; -0.55 7.31 8.45; 4.92 0.52 10.80; 0.24 5.94 10.78; 1.01 7.26 13.13; 3.35 0.49 13.17; 4.09 1.85 15.41; -0.58 7.31 15.40; 3.35 3.26 6.16; 1.01 4.60 6.00; 1.79 5.95 8.47; 1.79 3.24 8.45; 2.58 4.60 10.82; 2.57 1.88 10.80; 3.40 3.21 13.10; 1.05 4.57 13.18; 1.81 6.00 15.81; 1.79 3.28 15.51"}, "notes_on_the_results": {"warnings": ["In the film's middle, bonds have changed by 0.01 Å rms and the spacing by −16.0%. So it is no longer quite the named crystal."]}, "run_times": ["structure search with the learned potential PET-MAD and D3 (144 atoms): 364 s on 16 vCPUs (Intel Xeon).", "r²SCAN+rVV10 relaxation of the stack in our DFT code (144 atoms): 1,102 s on 32 vCPUs (AMD EPYC).", "r²SCAN+rVV10 gating of the stack with frozen ions in our DFT code (144 atoms): 468 s on 16 vCPUs (AMD EPYC).", "r²SCAN+rVV10 gating of the stack with relaxed ions in our DFT code (144 atoms): 1,575 s on 32 vCPUs (AMD EPYC).", "r²SCAN+rVV10 dielectric response of the bulk crystal in our DFT code (14 atoms): 50 s on 16 vCPUs (AMD EPYC)."]}